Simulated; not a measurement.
{"formula": "C6H10Ag2I2N2S2", "space_group": "P-1", "property": "relaxed structure and formation energy", "method": {"name": "r²SCAN+rVV10", "program": "dft", "known_error": "On molecular and organic crystals with hydrogen in our tests, none with a Hubbard U, it put 14 formation energies 0.1 eV per atom below their measured enthalpies, and made volumes 5% too small, on average. Its competing phases and elements may have used any of our builds. Put on one zero, their energies agreed within 0.13 meV per atom in nine of ten, but about one magnetic run in fifty ended in another state."}, "notes": ["The values with spin–orbit coupling rest on a further run, with no atom moved. All the others leave it out.", "The hull is built from a list of measured and predicted phases of these elements, in the same method. Most of those were relaxed by a learned potential and then loosely by DFT, which in a few left the potential's cell as it was.", "In our tests the cohesive energies of 22 transition metals missed by 0.4 eV per atom on average, and a compound carries its elements' errors in proportion.", "The formation energy leaves out zero-point energy, which matters with so much hydrogen.", "An organic compound can lie far above the hull and still keep, since its bonds change only over high barriers.", "The groups are judged by their atoms' distances, and leave out bonds to metals.", "A label such as Ag1 counts that element's sites, in the structure's order.", "The formation energy is relative to fcc Ag, graphite, N₂ molecules, H₂ molecules, orthorhombic S₈ and solid I₂.", "Our list of phases has no other structure of this formula, so none was compared.", "r²SCAN+rVV10 puts Cu's and Ag's filled d levels too high, so such a compound's gap is typically 0.6 to 1.1 eV too narrow, and can close."], "structure": {"cell": {"a": 8.15, "b": 9.271, "c": 9.596, "alpha": 103.75, "beta": 106.83, "gamma": 103.7}, "sites": [["Ag", "2i", 0.1145, 0.4391, 0.0888], ["Ag", "2i", 0.3246, 0.4512, 0.8684], ["C", "2i", 0.0156, 0.2276, 0.503], ["C", "2i", 0.0226, 0.0637, 0.2669], ["C", "2i", 0.0804, 0.6682, 0.4326], ["C", "2i", 0.2649, 0.9001, 0.7252], ["C", "2i", 0.3547, 0.8727, 0.6096], ["C", "2i", 0.3619, 0.6099, 0.4685], ["N", "2i", 0.0704, 0.863, 0.6442], ["N", "2i", 0.2591, 0.7131, 0.5006], ["H", "2i", 0.0301, 0.9537, 0.2868], ["H", "2i", 0.0544, 0.9619, 0.8549], ["H", "2i", 0.1597, 0.1431, 0.2995], ["H", "2i", 0.2863, 0.83, 0.802], ["H", "2i", 0.3195, 0.0241, 0.7964], ["H", "2i", 0.299, 0.4958, 0.4766], ["H", "2i", 0.3487, 0.9569, 0.5468], ["H", "2i", 0.3651, 0.5928, 0.3524], ["H", "2i", 0.4958, 0.8848, 0.6668], ["H", "2i", 0.4996, 0.6635, 0.5528], ["S", "2i", 0.0389, 0.5064, 0.7074], ["S", "2i", 0.2271, 0.2364, 0.6026], ["I", "2i", 0.2446, 0.7711, 0.117], ["I", "2i", 0.3701, 0.2878, 0.0904]], "relaxed_in": "r²SCAN+rVV10", "before_relaxation": {"source": "a measured one from the Crystallography Open Database", "space_group": "P-1", "cell": {"a": 8.338, "b": 9.352, "c": 9.884, "alpha": 104.5, "beta": 107.91, "gamma": 102.92}, "sites": [["Ag", "2i", 0.1118, 0.4384, 0.09], ["Ag", "2i", 0.3188, 0.4544, 0.8623], ["C", "2i", 0.0138, 0.2274, 0.4975], ["C", "2i", 0.0256, 0.0614, 0.2691], ["C", "2i", 0.0859, 0.673, 0.4412], ["C", "2i", 0.2586, 0.8965, 0.7331], ["C", "2i", 0.3528, 0.8777, 0.6271], ["C", "2i", 0.3706, 0.6262, 0.476], ["N", "2i", 0.0692, 0.8643, 0.6479], ["N", "2i", 0.2611, 0.7219, 0.5096], ["H", "2i", 0.0385, 0.971, 0.2946], ["H", "2i", 0.0409, 0.9695, 0.8378], ["H", "2i", 0.1413, 0.134, 0.2959], ["H", "2i", 0.2728, 0.8251, 0.7886], ["H", "2i", 0.3099, 0.0023, 0.8054], ["H", "2i", 0.3288, 0.5275, 0.4878], ["H", "2i", 0.3519, 0.9577, 0.5808], ["H", "2i", 0.3622, 0.6092, 0.3738], ["H", "2i", 0.4758, 0.8884, 0.6819], ["H", "2i", 0.4926, 0.6793, 0.5445], ["S", "2i", 0.0286, 0.5006, 0.6993], ["S", "2i", 0.2198, 0.238, 0.6001], ["I", "2i", 0.2412, 0.7627, 0.1114], ["I", "2i", 0.3706, 0.3005, 0.0865]]}}, "values": {"formation_energy_eV_per_atom": -0.112, "energy_above_hull_meV_per_atom": 181, "cohesive_energy_eV_per_atom": 4.05, "band_gap_eV": 1.27, "gap_is_direct": false, "least_direct_gap_eV": 1.36, "density_g_per_cm3": 3.36, "volume_Å3_per_atom": 13.26, "magnetic_order": "none", "formation_energy_with_spin_orbit_eV_per_atom": -0.11, "band_gap_with_spin_orbit_eV": 1.21, "least_direct_gap_with_spin_orbit_eV": 1.29, "covalent_groups_of_non_metals_per_formula_unit": {"C6H10N2S2": 1}, "dimensions_of_bonding": 1, "is_polar": false, "nearest_neighbours_Å": {"C–H": 1.09, "C–N": 1.32, "C–S": 1.68, "Ag–S": 2.6, "Ag–I": 2.77}, "neighbours": {"Ag1": "1 S at 2.63 Å, 3 I (1 at 2.77, 1 at 2.90 and 1 at 2.93 Å) and 2 Ag at 2.78 and 3.09 Å [AgSI₃, with angles of 85 to 128°]", "Ag2": "2 S at 2.60 and 2.63 Å, 3 I (1 at 2.88, 1 at 2.89 and 1 at 3.66 Å) and 2 Ag at 2.98 and 3.09 Å", "C1 and C3": "1 N at 1.32 to 1.33 Å, 1 C at 1.51 Å and 1 S at 1.68 Å", "C2 and C6": "3 H at 1.09 to 1.10 Å and 1 N at 1.45 Å", "C4 and C5": "2 H at 1.09 to 1.10 Å (108 to 109° apart), 1 N at 1.46 Å and 1 C at 1.50 Å (N–C–C 108 to 109°)", "N1 and N2": "3 C at 1.32 to 1.46 Å", "H1, H2, H3, H4, H5, H6, H7, H8, H9 and H10": "1 C at 1.09 to 1.10 Å", "S1": "1 C at 1.68 Å and 2 Ag at 2.63 Å", "S2": "1 C at 1.68 Å and 1 Ag at 2.60 Å (C–S–Ag 105°)", "I1": "3 Ag (1 at 2.90, 1 at 2.93 and 1 at 3.66 Å, the nearest two 57° apart)", "I2": "3 Ag (1 at 2.77, 1 at 2.88 and 1 at 2.89 Å)"}, "shortest_distances_of_other_pairs_Å": {"Ag–C": 3.37}, "lowest_mixture_of_other_formulas": [{"formula": "NH4I", "space_group": "P4/nmm", "share_of_atoms": 0.5, "formation_energy_eV_per_atom": -0.499, "structure_is_from": "the Materials Project"}, {"formula": "C", "share_of_atoms": 0.229}, {"formula": "CH4", "space_group": "I-43m", "share_of_atoms": 0.104, "formation_energy_eV_per_atom": -0.258, "structure_is_from": "the Materials Project"}, {"formula": "AgS2", "space_group": "Pa-3", "share_of_atoms": 0.083, "formation_energy_eV_per_atom": -0.093, "structure_is_by_analogy": true}, {"formula": "Ag2S", "space_group": "P2_1/c", "share_of_atoms": 0.083, "formation_energy_eV_per_atom": -0.107, "structure_is_from": "the Materials Project"}], "energy_above_that_mixture_meV_per_atom": 181}, "measured": ["Measured at an unlisted temperature: a = 8.338 Å, b = 9.352 Å, c = 9.884 Å, α = 104.50°, β = 107.91° and γ = 102.92° (Serpe et al., Crystal Growth & Design, 2011; COD 4500409). The relaxed volume is 5.1% smaller. In the measured cell, the relaxed fractional coordinates put every atom but H within 0.18 Å of its measured place, and every H within 0.33 Å. A measured place of H is often rough, above all where it was found with X-rays, which hardly see H and put it too near the atom that it is bonded to. One Ag atom's 2 nearest Ag in the measured crystal lie at a mean of 3.19 Å, and in the relaxed one the same atoms lie at a mean of 3.03 Å. Either the calculation or the measurement may be at fault, since published coordinates are often much less sure than the cell.", "Measured: volume 13.98 Å³/atom (293 K, diffraction)."], "notes_on_the_results": {"notes": ["DFT reaches this structure both by itself and after a learned potential has taken the relaxation's first steps. No distortion of lower symmetry was looked for, except any that an order of spins or orbitals brings, so the crystal may be unstable against one.", "Its volume ends 5% smaller than in the measured structure from which it began. The calculation leaves out thermal and zero-point expansion.", "Through its 1 S and 3 I, Ag1 shares edges with 3 Ag, and a corner with 1 Ag (Ag–I–Ag 99°). Through its 2 S and 3 I, Ag2 shares edges with 3 Ag, and a corner with 1 Ag (Ag–I–Ag 99°). That count leaves out C and N.", "The strongest bonds, judged by their lengths, form chains, and the shortest contact between those is H–H at 2.48 Å. Between atoms other than H it is C–S at 3.39 Å.", "No moments survive from a start with parallel spins.", "The band gap is indirect, from the zone-boundary point k = (0, 0, 0.5) to the zone-boundary point k = (0, 0.5, 0). The least direct gap lies at the zone-boundary point k = (0, 0.5, 0). Here k is in the reciprocal axes of the conventional cell."]}, "run_times": {"relaxation_and_ground_state": ["The learned potential PET-MAD, first guess at the structure, which DFT may not use (48 atoms): 31 s on 4 vCPUs (AMD EPYC).", "r²SCAN+rVV10 single point, 3 runs (48 atoms): from 10 s (12 k-points) to 18 s (18 k-points, spin-polarised) on 16 vCPUs (AMD EPYC), summing to 46 s.", "r²SCAN+rVV10 relaxation, 4 runs (48 atoms): from 13 s (18 k-points, 2 steps) to 47 s (18 k-points, 12 steps) on 16 vCPUs (AMD EPYC), summing to 1.9 min.", "r²SCAN+rVV10 single point with band energies, 2 runs (48 atoms, 18 k-points): 13 s (bands at 14 k-points) and 31 s (bands at 76 k-points) on 16 vCPUs (AMD EPYC).", "r²SCAN+rVV10+SOC single point with band energies (48 atoms, 12 k-points, bands at 14 k-points): 35 s on 16 vCPUs (AMD EPYC).", "Together these used 66 vCPU-minutes."]}}